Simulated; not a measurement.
{"property": "core-level binding energies and their shifts (XPS)", "surface": "β-Si₃N₄(0001) with 6.0 NH₂ and 6.0 NH per nm²", "species": "What this step leaves on the surface.", "step": "First ligand exchange, on β-Si₃N₄(0001) with 6.0 NH₂ and 6.0 NH per nm²: Ir(acac)₃ binds at N–H and loses acac as Hacac", "equation": "N–H* + Ir(acac)₃ → N–Ir(acac)₂* + Hacac", "notation": "A star marks what is bound to the surface. acac is acetylacetonato.", "molecules": ["Ir(acac)₃, tris(acetylacetonato)iridium", "Hacac, acetylacetone (enol)"], "structure_from": "r²SCAN+rVV10 in our DFT code relaxed it, after a search with a learned potential. In that functional the step's energy is +0.91 eV, where a negative one is downhill. That doesn't show that the step occurs, and the product may have lower forms.", "series": ["Core levels after a step on several surfaces: Ir(acac)₃ binds at X–H and loses acac as Hacac, changing the surface", "Core levels after a step on β-Si₃N₄(0001) with 6.0 NH₂ and 6.0 NH per nm²: M(acac)₃ binds at N–H and loses acac as Hacac, changing the central atom M"], "slab": "The slab was cut from the bulk crystal, with five atomic planes. Its lowest layers are held at the bulk's places, and their cut bonds are capped with H. Its top was annealed with the learned potential PET-MAD-S 1.6, and r²SCAN+rVV10 then chose among several forms. Here its cell has 45 Si, 69 N, 58 H, Ir, 10 C and 4 O in all, on 1.50 nm², which makes 0.67 of the added species per nm². The crystal's own narrow channels run straight through the slab, to its held back.", "definition": "A binding energy is the energy that takes one electron out of that atom's core shell, with the other electrons relaxed and the nuclei held, as in the main line of an X-ray photoelectron spectrum (XPS). It counts from the clean face's vacuum level, with the substrate's own lines held where they are on the clean face, as spectra are aligned in practice. A measured spectrum counts from the sample's Fermi level, and so lies several eV lower, so it's the distances between the lines here, the substrate's included, that compare with one. A shift is this line less the other, so that a positive one is a higher binding energy. Its initial-state part is the change in the depth of the shell's Kohn–Sham level without a hole, and its final-state part is the rest, which is negative where the hole is better screened. Satellites, multiplets and vibrations are left out.", "method": "Plane-wave PAW DFT in VASP 6.6.1, in r²SCAN, HSE06 and PBEsol, all on that one structure, with a cutoff of 450 eV, real-space projectors, Gaussian smearing of 0.05 eV, the Γ point, and the Coulomb kernel cut off across the vacuum. The PAW files are Si_GW, N_GW, H, Ir, C and O. Each energy is the difference of two self-consistent total energies, with and without the hole (ΔSCF). The hole is spherical and has no spin, and the rest of the core is frozen. The runs have no spin. The electron leaves the slab. Our own classical correction turns the thin slab, with a hole in every cell, into a thick solid with one hole. It treats the hole as a charge in a layered dielectric (after Komsa and Pasquarello, Phys. Rev. Lett. 110, 095505, 2013), whose permittivity is the slab's own answer to a field in r²SCAN. With a hole the bands' fillings are held, with few or no empty bands, so VASP's warnings of too few bands and of their order are expected. The energy is minimised until a step gains under 3 meV, or for at most 16 steps (twice, if those still gain over 30), in PBEsol from the ground state's orbitals, and then in each other functional from the last one's. That aims at the state which grows out of the ground state, though where the hole pulls an empty level down, electrons can drift into it. Charges are Bader's, from critic2, and count the hole's own. They're only a rough guide to a shift, since a hole makes its atom's basin swell, and the border between two atoms of one element moves easily. So a species' gain of Bader electrons overstates what the hole draws from the slab, most of all where its atom is bonded to the surface. A bond here is a distance within about 0.4 Å of the sum of two covalent radii.", "scale": "The calculation gives only differences, so each functional is made to match one measured line of each element, which no shift depends on: Ir 4f7/2 at 60.8 eV from the Fermi level in iridium (as given by the X-Ray Data Booklet), with HSE06 made to match r²SCAN on Ir(acac)3 gas instead; O 1s at 539.9 eV in H2O gas (as given by Ozaki et al., 2016); C 1s at 290.84 eV in CH4 gas (as given by Wang and Chong, 2025); N 1s at 405.52 eV in NH3 gas (as given by Jana and Herbert, 2023); Si 2p3/2 at 107.1 eV in SiH4 gas (our estimate from the 107.3 eV that Ozaki et al., 2016 give for Si 2p, which we take for the doublet's centre). ", "known_errors": "Our lab check was on OH, water and small molecules on oxides, half of them on TiO₂. r²SCAN missed 14 measured shifts between two lines of one element in one sample by 0.30 eV on average, or 11% of their mean size (HSE06 by 0.31 eV and PBEsol by 0.29 eV), and by 1.1 at most, and had the right sign in 14 of the 14 of 0.2 eV or more. It missed 4 distances between lines of unlike elements by 0.34 eV on average, or 0.16% (HSE06 by 0.26 eV and PBEsol by 0.53 eV), and by 0.5 at most. That met our own marks. It had no case like this one, with such a species on this sort of substrate, so these values' errors may be larger. A transition metal's own line in a compound is less sure: r²SCAN missed 6 measured shifts of Ti, Cr, Fe and Co between gases by 0.45 eV on average, or 18% (HSE06 by 0.30 eV). The scale of Ir is set in a metallic crystal, and carries over to other materials less well. On such scales r²SCAN's binding energies of gases were off from measurements by -0.1 to +0.1 eV for Sn, -1.2 to -0.3 eV for Ti, -1.1 to -0.3 eV for Cr, +0.3 to +0.4 eV for Fe and +0.2 to +0.9 eV for Co (at most 0.3%), and no other element was tested. A distance between such a line and another element's has that error too, and shifts between like compounds should be surer. On the molecules by which we chose the PAW files, r²SCAN's shifts differed on average from those of all-electron PySCF, whose whole core relaxes, by 0.03 eV for O (2%; 8 molecules; 0.05 eV in the final-state part alone), 0.05 eV for C (1%; 10 molecules; 0.03 eV in the final-state part alone), 0.04 eV for N (1%; 8 molecules; 0.02 eV in the final-state part alone) and 0.18 eV for Si (7%; 6 molecules; 0.11 eV in the final-state part alone). No all-electron calculation has tested the frozen core of Ir. In tests on a few insulators and semiconductors, a line moved by 0.03 eV on average and 0.16 at most with the holes twice as far apart, at the same coverage (21 holes, in PBEsol); by 0.03 eV on average and 0.10 at most with a thicker slab (9 holes, in PBEsol); by 0.01 eV on average and 0.08 at most with a finer k-mesh (15 holes, in PBEsol); by 0.03 eV on average and 0.13 at most with a cutoff of 600 eV and exact projectors (9 holes, in r²SCAN). Between our thin slabs of one compound, the distance of the substrate's own lines from each other varies by up to about 0.4 eV (0.7 in SrTiO₃). No shift of a surface species from a free molecule was checked against measurements, and such a one also has the error of the face's vacuum level. The lines are for this coverage, and include the field of the species in the other cells. In three PBEsol tests outside metals, a quarter of the coverage moved a line by 0.14 to 0.37 eV, or 14 to 27% of the species' change to the vacuum level. A line also depends on its structure: bonds 0.02 Å shorter moved one molecule's Hf 4f by 0.22 eV.", "substrate": {"about": "Its own lines are of a hole on one atom near the clean slab's middle, which is only 4 Å under its outermost atoms, moved by their initial-state shifts to the mean of that element's atoms there.", "binding_energy_eV": {"Si 2p3/2": {"r²SCAN": 104.67, "HSE06": 104.68, "PBEsol": 104.55}, "N 1s": {"r²SCAN": 400.42, "HSE06": 400.44, "PBEsol": 400.55}}, "standard_deviation_of_those_atoms'_levels_in_r²SCAN_eV": {"Si": 0.05, "N": 0.1}, "electronic_permittivity_in_the_slab's_middle_in_r²SCAN": 4.1, "change_of_the_vacuum_level_from_the_clean_face's_in_r²SCAN_eV": -0.35}, "lines": [{"line": "Ir 4f7/2", "atom": "Ir1", "which_is": "Ir in C10H14IrO4, bonded to 4 O, and to 2 N of the surface", "atoms_like_it_with_itself": 1, "bond_lengths_ang": {"O": [2.01, 2.01, 2.02, 2.06], "surface N": [2.08, 2.19]}, "height_over_the_clean_face's_outermost_heavy_atom_ang": 1.6, "binding_energy_eV": {"r²SCAN": 66.25, "HSE06": 66.24, "PBEsol": 66.03}, "shifts": [{"from": "free Ir(acac)3's Ir bonded to 6 O", "eV": {"r²SCAN": -1.02, "HSE06": -1.03, "PBEsol": -1.09}, "initial-state_part_in_r²SCAN_eV": -0.2, "final-state_part_in_r²SCAN_eV": -0.82}], "in_r²SCAN": {"bader_charge_without_and_with_the_hole_e": [1.4, 1.36], "species'_gain_of_bader_electrons_with_the_hole": 0.4, "correction_for_the_hole's_images_already_included_eV": 2.43}}, {"line": "O 1s", "atom": "O2", "which_is": "O in C10H14IrO4, bonded to C and Ir", "atoms_like_it_with_itself": 4, "bond_lengths_ang": {"C": [1.27], "Ir": [2.02]}, "height_over_the_clean_face's_outermost_heavy_atom_ang": 1.5, "doubt": "Its energy was slow to settle, probably as electrons drifted into a level that the hole pulls down. So every functional's value may include some or all of that transfer, and a measured line may be split, or lie higher. ", "binding_energy_eV": {"r²SCAN": 536.01, "HSE06": 536.03, "PBEsol": 536.12}, "shifts": [{"from": "free Ir(acac)3's O bonded to C and Ir", "eV": {"r²SCAN": -0.94, "HSE06": -0.89, "PBEsol": -0.99}, "initial-state_part_in_r²SCAN_eV": -0.07, "final-state_part_in_r²SCAN_eV": -0.87}], "in_r²SCAN": {"bader_charge_without_and_with_the_hole_e": [-1.11, -0.7], "species'_gain_of_bader_electrons_with_the_hole": 0.18, "range_of_the_like_atoms'_initial-state_shifts_from_this_one_eV": [0.0, 0.38], "correction_for_the_hole's_images_already_included_eV": 2.45}}, {"line": "C 1s", "atom": "C3", "which_is": "C in C10H14IrO4, bonded to O and 2 C", "atoms_like_it_with_itself": 4, "bond_lengths_ang": {"O": [1.27], "C": [1.4, 1.5]}, "height_over_the_clean_face's_outermost_heavy_atom_ang": 3.7, "doubt": "Its energy was slow to settle, probably as electrons drifted into a level that the hole pulls down. So every functional's value may include some or all of that transfer, and a measured line may be split, or lie higher. ", "binding_energy_eV": {"r²SCAN": 290.61, "HSE06": 291.03, "PBEsol": 290.53}, "shifts": [{"from": "free Ir(acac)3's C bonded to O and 2 C", "eV": {"r²SCAN": -0.9, "HSE06": -0.8, "PBEsol": -0.94}, "initial-state_part_in_r²SCAN_eV": 0.07, "final-state_part_in_r²SCAN_eV": -0.97}], "in_r²SCAN": {"bader_charge_without_and_with_the_hole_e": [0.74, -0.39], "species'_gain_of_bader_electrons_with_the_hole": 0.31, "range_of_the_like_atoms'_initial-state_shifts_from_this_one_eV": [-0.05, 0.16], "correction_for_the_hole's_images_already_included_eV": 2.49}}, {"line": "C 1s", "atom": "C4", "which_is": "C in C10H14IrO4, bonded to 3 H and C", "atoms_like_it_with_itself": 4, "bond_lengths_ang": {"H": [1.09, 1.09, 1.09], "C": [1.5]}, "height_over_the_clean_face's_outermost_heavy_atom_ang": 4.9, "binding_energy_eV": {"r²SCAN": 289.86, "HSE06": 290.01, "PBEsol": 289.78}, "shifts": [{"from": "free Ir(acac)3's C bonded to 3 H and C", "eV": {"r²SCAN": -0.49, "HSE06": -0.41, "PBEsol": -0.57}, "initial-state_part_in_r²SCAN_eV": 0.18, "final-state_part_in_r²SCAN_eV": -0.67}], "in_r²SCAN": {"bader_charge_without_and_with_the_hole_e": [0.04, -1.1], "species'_gain_of_bader_electrons_with_the_hole": 0.18, "range_of_the_like_atoms'_initial-state_shifts_from_this_one_eV": [-0.21, 0.09], "correction_for_the_hole's_images_already_included_eV": 2.7}}, {"line": "C 1s", "atom": "C5", "which_is": "C in C10H14IrO4, bonded to H and 2 C", "atoms_like_it_with_itself": 2, "bond_lengths_ang": {"H": [1.08], "C": [1.4, 1.4]}, "height_over_the_clean_face's_outermost_heavy_atom_ang": 3.5, "doubt": "Its energy was slow to settle, probably as electrons drifted into a level that the hole pulls down. So every functional's value may include some or all of that transfer, and a measured line may be split, or lie higher. ", "binding_energy_eV": {"r²SCAN": 288.51, "HSE06": 288.61, "PBEsol": 288.51}, "shifts": [{"from": "free Ir(acac)3's C bonded to H and 2 C", "eV": {"r²SCAN": -0.71, "HSE06": -0.65, "PBEsol": -0.78}, "initial-state_part_in_r²SCAN_eV": 0.08, "final-state_part_in_r²SCAN_eV": -0.79}], "in_r²SCAN": {"bader_charge_without_and_with_the_hole_e": [0.07, -1.25], "species'_gain_of_bader_electrons_with_the_hole": 0.2, "range_of_the_like_atoms'_initial-state_shifts_from_this_one_eV": [0.0, 0.12], "correction_for_the_hole's_images_already_included_eV": 2.54}}, {"line": "N 1s", "atom": "N6", "which_is": "surface N bonded to 2 H and Si, and to Ir of the species", "atoms_like_it_with_itself": 1, "bond_lengths_ang": {"H": [1.02, 1.02], "Si": [1.81], "species Ir": [2.19]}, "height_over_the_clean_face's_outermost_heavy_atom_ang": 0.3, "binding_energy_eV": {"r²SCAN": 403.42, "HSE06": 403.48, "PBEsol": 403.44}, "shifts": [{"from": "the substrate's own line", "eV": {"r²SCAN": 3.0, "HSE06": 3.05, "PBEsol": 2.88}, "initial-state_part_in_r²SCAN_eV": 2.55, "final-state_part_in_r²SCAN_eV": 0.45}], "in_r²SCAN": {"bader_charge_without_and_with_the_hole_e": [-1.46, -1.37], "correction_for_the_hole's_images_already_included_eV": 2.29}}, {"line": "N 1s", "atom": "N7", "which_is": "surface N bonded to H and Si, and to Ir of the species", "atoms_like_it_with_itself": 1, "bond_lengths_ang": {"H": [1.01], "Si": [1.7], "species Ir": [2.08]}, "hydrogen_bonds": ["accepted from N, 2.26 Å from the H"], "height_over_the_clean_face's_outermost_heavy_atom_ang": 0.2, "binding_energy_eV": {"r²SCAN": 400.25, "HSE06": 400.24, "PBEsol": 400.45}, "shifts": [{"from": "the substrate's own line", "eV": {"r²SCAN": -0.17, "HSE06": -0.19, "PBEsol": -0.1}, "initial-state_part_in_r²SCAN_eV": -0.08, "final-state_part_in_r²SCAN_eV": -0.09}], "in_r²SCAN": {"bader_charge_without_and_with_the_hole_e": [-1.62, -1.37], "correction_for_the_hole's_images_already_included_eV": 2.29}}], "agreement_of_the_functionals": {"shifts_whose_sign_they_agree_on": 7, "shifts_whose_sign_they_disagree_on": 0, "their_mean_span": "0.12 eV, or 12% of the shifts' mean size"}, "clean_face's_top_atoms'_binding_energies_in_r²SCAN_eV": ["N bonded to 2 H and Si, 0.0 Å deep: 402.16", "N bonded to H and 2 Si, 1.5 Å deep: 400.95", "N bonded to 3 Si, 1.2 Å deep: 400.59", "N bonded to 3 Si, 2.9 Å deep: 400.64"], "structure": {"about": "In Å, with z along the outward normal. The atoms with lines are numbered, and the rest of the species and the slab's nearest atoms follow.", "cell_ang": [[13.158, 0.0, 0.0], [-6.579, 11.395, 0.0], [0.0, 0.0, 25.0]], "atoms": ["Ir1 0.00 0.00 0.00", "O2 -2.01 -0.18 -0.11", "C3 -0.79 -1.82 2.14", "C4 -0.46 -2.75 3.27", "C5 -2.13 -1.50 1.88", "N6 0.78 -1.60 -1.28", "N7 -0.35 1.49 -1.41", "C -0.42 2.88 3.10", "C 0.22 1.90 2.15", "O -0.60 1.36 1.34", "C 1.60 1.66 2.23", "C 2.37 0.86 1.39", "C 3.85 0.76 1.64", "O 1.96 0.22 0.36", "H 0.28 3.24 3.85", "H -0.80 3.73 2.53", "H -1.27 2.41 3.59", "H 2.13 2.17 3.02", "H 4.09 0.90 2.69", "H 4.38 1.54 1.07", "H 4.22 -0.21 1.30", "C -4.13 -0.43 0.83", "C -2.65 -0.70 0.85", "O 0.22 -1.37 1.51", "H -4.28 0.65 0.90", "H -4.66 -0.93 1.64", "H -4.54 -0.74 -0.13", "H -2.86 -1.92 2.57", "H 0.12 -3.59 2.89", "H 0.18 -2.23 3.99", "H -1.34 -3.12 3.78", "H -1.10 2.08 -1.09", "H 1.73 -1.68 -0.90", "H 0.32 -2.48 -1.10", "Si 0.38 1.75 -2.92", "Si 0.69 -1.11 -3.02", "H 3.12 1.24 -0.83", "H -1.34 -0.28 -2.43", "H -4.42 -0.74 -2.41", "H -2.10 -1.99 -1.52", "H -5.58 0.84 -1.47", "H -3.38 -2.73 -0.74", "H -5.35 2.32 -0.74", "H 4.57 1.75 -1.52", "N -0.99 -0.96 -3.10", "N 1.47 0.40 -2.97", "N -3.04 -2.34 -1.61", "H -6.66 -2.42 -0.76", "N 3.59 1.56 -1.66", "N 1.37 3.14 -3.05", "N -5.28 1.79 -1.59", "H -3.10 2.23 -2.33", "N -5.19 -0.68 -3.08", "N -0.55 1.80 -4.43", "H -7.65 -1.21 -1.32"]}, "run_times": ["the ground state of a slab in VASP, in PBEsol and then r²SCAN and then HSE06, with its answer to a field (187 atoms): 1,319 s on 16 vCPUs (AMD EPYC).", "a core hole of a slab in VASP, in PBEsol and then r²SCAN and then HSE06, 7 runs (187 atoms): 1,337 to 2,142 s each on 16 vCPUs (AMD EPYC, Intel Xeon)."]}